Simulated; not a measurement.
{"formula": "BaSm2PdO5", "space_group": "P4/mbm", "property": "Bader charges", "method": {"name": "r²SCAN, with Bader's analysis of the density", "program": "our DFT code", "known_error": "In our tests on ten compounds of lanthanides with 4f in the core, our DFT code's charge on the lanthanide was 0.03 to 0.08 e higher than VASP's, and no other element's differed by more."}, "notes": ["Sites are numbered by element in the order of the structure's list, and are given only where an element's atoms differ by 0.05 e or more.", "A Bader charge is not an oxidation state: in a salt it's usually smaller, and in an alloy it also counts how the atoms share the space.", "Our own script averages the atoms' charges, and gives any maximum of the density on a bond between two like atoms of a non-metal or metalloid to those atoms.", "The remaining notes are on the crystal's structure and ground state.", "Sm is calculated as trivalent, with its 4f electrons held in the core, so their moment and levels are left out. Its PAW file is pslibrary's, regenerated with an added f projector that was set by agreement with VASP.", "Sm's empty 4f level may really lie below the conduction band, and narrow the gap.", "The gap in r²SCAN is usually too narrow, unless a real 4f level lies inside it."], "structure": {"cell": {"a": 6.665, "c": 5.894}, "sites": [["Ba", "2a", 0, 0, 0], ["Sm", "4h", 0.1727, 0.6727, 0.5], ["Pd", "2d", 0, 0.5, 0], ["O", "2b", 0, 0, 0.5], ["O", "8k", 0.3592, 0.8592, 0.2534]], "relaxed_in": "r²SCAN", "starting_structure": "a measured one from the Crystallography Open Database"}, "values": {"mean_charges_e": {"Ba": 1.54, "Sm": 2.14, "Pd": 0.74, "O": -1.31}, "charges_of_unlike_sites_e": {"O1": -1.44, "O2": -1.28}, "mean_basin_volumes_Å3": {"Ba": 22.7, "Sm": 14.5, "Pd": 16.2, "O": 12.6}}, "ground_state": {"method": "r²SCAN", "program": "our DFT code", "energy_above_hull_meV_per_atom": 0, "magnetic_order_without_4f_moments": "none"}, "run_times": {"this_property": ["Our DFT code, r²SCAN single point with Bader charges (18 atoms, 144 k-points): 30 s on 4 vCPUs (AMD EPYC)."]}}